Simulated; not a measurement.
{"fragment": "CHCHCHC", "formula": "C4H3", "face": "Al₃Ti(110)", "about": "Part of a network of reactions for the thermal atomic layer deposition of Al3Ti on itself. The slab was cut from the crystal at rev-vdW-DF2's lattice (a = 3.833, c = 8.610 Å), and is 8.1 Å thick, with its lowest 57% of atoms held and Al outermost. In rev-vdW-DF2 it had the lowest surface energy of 23 endings of 9 low-index faces that aren't polar, each in its smallest cell, at chemical potentials midway between those of the film's equilibria with its two neighbouring solids. In rev-vdW-DF2's tests of this slab with Cl, CO and an adatom, a finer k-mesh than the energies' moved an energy of adsorption by up to 0.03 eV (1.9%), a wider cell (where the site was the same) by 0.007 eV (0.5%), and more held layers by 0.07 eV (4.5%), where the percentages are of those energies' mean size.", "method": "Plane-wave PAW DFT. rev-vdW-DF2 made the structures and vibrations, from starts that learned potentials proposed, and r²SCAN+rVV10, optB88-vdW and RPBE are single points on those structures. optB88-vdW is close kin to rev-vdW-DF2, so their agreement shows little, and RPBE has no dispersion, so it binds large fragments too weakly. A star marks what is adsorbed. Each fragment is alone in its cell on a clean face, where a film that grows is crowded and rough. Energies are electronic, with no zero-point energy unless they say so. The slab is Al66Ti18, with its lowest 48 atoms held, in a cell of 1.40 nm² by 25 Å, with a dipole correction. Its k-mesh is 2×2 shifted for structures and 3×3 shifted for energies, which are extrapolated from a Gaussian smearing of 0.2 eV. Each energy had a search for lower electronic states. rev-vdW-DF2's also tested for a magnet, and the other methods have spin only where it found one. Free molecules and solids were relaxed in rev-vdW-DF2 too, in cells and meshes of their own, and each method has one cutoff for them and the slab. Atoms count as bonded within 1.22 times the sum of their covalent radii plus 0.1 Å, and hollows of different stacking aren't told apart. Wavenumbers are with the slab held still, so by the reduced mass the stretch of a bond to one of its atoms is too low, by up to about half where that atom is much the lighter.", "search": "The learned potential PET-MAD relaxed 112 starts, which were made by docking it at random sites. It then tried 64 changes to the lowest. Another learned potential relaxed 144 more starts. DFT relaxed 3 of the proposed structures.", "known_errors": ["Against 9 binding energies of H, O and small molecules on Ru, Rh and Ir, derived from measurements, the mean absolute error was 0.33 eV (29% of the mean size) in rev-vdW-DF2, 0.49 (43%) in r²SCAN+rVV10, 0.33 (29%) in optB88-vdW and 0.29 (25%) in RPBE. In rev-vdW-DF2, all of them were too strong. RPBE's error is mostly that of NH₃ and two alkanes, which it binds too weakly or not at all. In rev-vdW-DF2, 7 differences between them of over 0.2 eV (0.61 on average) were 25% off, and 100% had the right sign. So rev-vdW-DF2 missed our pass mark (0.2 eV and 25%, with differences under 50% off and 85% right in sign). Trends between faces are barely tested. No measured case had a halogen, a precursor or a large ligand, or was on Mo or a compound.", "A random 75 early fragments were searched again, about three times as hard and from another seed. In rev-vdW-DF2 that found a state over 0.1 eV lower (3% of a mean formation energy) in 6 of them, by at most 0.8 eV. The larger ones among them had had about 50 to 65 starts on PET-MAD, where later ones have 112."], "first_starts_that_became_something_else_on_PET-MAD": {"cyclo[CCHCHCH]*": 2, "CHCHCCH*": 1, "[CH]1[C]2[CH][CH]12*": 1}, "formation_energy_eV": {"reaction": "4 CH4(g) → CHCHCHC* + 6.5 H2(g)", "rev-vdW-DF2": 4.52, "r²SCAN+rVV10": 5.16, "optB88-vdW": 4.38, "RPBE": 5.69, "range": "1.31 eV, 27% of their mean size (0.78 eV without RPBE)", "signs": "agree"}, "in_rev-vdW-DF2": {"bonded": "C to 2 Al and 1 Ti; C to 2 Al", "bonds_to_the_slab_Å": {"C1–Al(s)": [2.04, 2.04], "C1–Ti(s)": [2.05], "C6–Al(s)": [2.04, 2.04]}, "own_bonds_Å": {"C1–C2": 1.43, "C2–H3": 1.1, "C2–C4": 1.39, "C4–H5": 1.1, "C4–C6": 1.44, "C6–H7": 1.1}, "bader_charge_e": -2.87, "bader_charges_e": {"C1": -1.64, "C2": -0.03, "H3": 0.0, "C4": -0.03, "H5": 0.02, "C6": -1.21, "H7": 0.01}, "work_function_eV": {"clean": 4.3, "with_it": 4.18}, "d_band_centre_of_the_bonded_atoms_when_clean_eV": 1.23, "largest_move_of_a_slab_atom_Å": 0.15, "wavenumbers_cm-1": "137 180 314 328 367 372 452 513 706 711 778 920 977 1125 1187 1218 1376 1410 2929 3000 3022", "poses_and_their_eV_above_it_on_the_structures_mesh": [["C to 2 Al and 1 Ti; C to 2 Al", 0.0], ["C to 3 Al and 1 Ti; C to 2 Al", 0.25], ["C to 3 Al and 1 Ti; C to 1 Al (×2); C to 2 Al", 0.27]], "structure_Å": "C1 0.00 0.00 0.64; C2 0.00 -0.42 2.01; H3 0.00 0.32 2.82; C4 0.00 -1.75 2.39; H5 0.00 -1.94 3.47; C6 0.00 -2.91 1.54; H7 0.00 -3.85 2.12; Ti(s) 0.00 -0.83 -1.24; Al(s) 1.44 1.33 0.05; Al(s) -1.44 1.33 0.05; Al(s) -1.43 -3.14 0.11; Al(s) 1.43 -3.14 0.11"}, "run_times": ["a search for a fragment's poses with the learned potential PET-MAD (91 atoms): 736 s on 16 vCPUs (Intel Xeon).", "relaxations with a learned potential, and not DFT (91 atoms): 20 s on one shared H100.", "rev-vdW-DF2 relaxation of a slab, 4 runs (84 to 91 atoms): 22 to 76 s each on 16 vCPUs (AMD EPYC).", "rev-vdW-DF2 single point on a slab, with a search for lower electronic states, 3 runs (84 to 91 atoms): 16 to 641 s each on 16 vCPUs (AMD EPYC).", "r²SCAN+rVV10 single point on a slab, with a search for lower electronic states, 2 runs (84 to 91 atoms): 87 to 133 s each on 16 vCPUs (AMD EPYC).", "optB88-vdW single point on a slab, with a search for lower electronic states, 2 runs (84 to 91 atoms): 23 to 77 s each on 16 vCPUs (AMD EPYC, Intel Xeon).", "RPBE single point on a slab, with a search for lower electronic states, 2 runs (84 to 91 atoms): 21 to 27 s each on 16 vCPUs (AMD EPYC).", "rev-vdW-DF2 force constants of an adsorbate by finite differences in the DFT code, 2 runs (91 atoms): 188 to 570 s each on 16 vCPUs (AMD EPYC, Intel Xeon)."]}